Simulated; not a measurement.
{"material": "amorphous Nb₀.₇Ga₀.₃O₂.₂ on 4H-SiC", "family": "amorphous insulators on GaN and silicon carbide", "design": {"channel": "4H-SiC", "host": "Nb", "guest": "Ga", "share": 0.3, "nitrogen": 0}, "what": "one periodic stack of amorphous Nb₀.₇Ga₀.₃O₂.₂ and 4H-SiC(0001), with two interfaces", "formula": "Ga9Nb21C120H24O78Si120", "method": "Quenched from the melt with the learned potential PET-MAD, and partly relaxed in r²SCAN with the channel's inner planes held. The barriers use this stack's line-up, HSE06 edges for the channel, and dielectric-dependent PBE0 edges for the vibrating glass. The channel is two mirrored halves, whose backs are capped with hydrogen and face each other across a gap.", "check_against_measurements": {"summary": "Barriers for holes were compared with 18 photoemission values from three groups, mostly of simple oxides on GaN. A change of insulator within one group's values was 0.63 eV off, against 1.03 eV for predicting no change, but among the metal oxides alone it was hardly better than predicting no change. Barriers for electrons failed the same check (1.6 eV off, no better than no change), and oxynitrides, the interface's own dipole and the other properties are unchecked.", "properties": {"barrier for holes": {"bar": "missed, with an error in a change of 0.63 eV, where 0.5 was allowed and predicting no change gives 1.03", "least_change_taken_as_resolved": "0.65 eV"}}, "failed": {"barrier for electrons": "an error in a change of 1.63 eV, against a bar of 0.50 and 1.60 for predicting no change"}}, "known_limit": "Against 12 measured cases on GaN and SiC, ten of this method's conduction edges were within about 0.8 eV, as often high as low. MgO's was about 3 eV too low, and that of an oxide of Al and Ti 1.5 eV too high. So a change in the barrier for electrons between insulators was no better than predicting none.", "caveats": ["By our own rule, a cell is partly crystallised if its cations' strongest Bragg peak is over half a perfect crystal's. Glassy ones have 0.15 to 0.4 of it, and some lie between.", "The hybrid's gaps of these glasses can miss those of real films by about 2 eV either way. Silica's is 9.9 eV against a measured 8.9 (Afanas'ev and Stesmans, 2000), and MgO's barriers on GaN are 2.3 eV for holes and 0.1 for electrons, against a measured 1.2 and 2.8 (Supardan and colleagues, 2019)."], "quench_ps": 13.8, "partly_crystallised": false, "strongest_bragg_peak_of_the_cations": 0.368, "barriers_ev": {"electrons": -0.22, "holes": 2.75}, "r2scan_gap_at_one_k_point_ev": 1.924, "largest_force_left_ev_angstrom": 0.062, "structure_from_learned_potential": {"lattice_angstrom": [[9.228, 5.328, 0.0], [-9.228, 5.328, 0.0], [0.0, 0.0, 48.485]], "sites_fractional": [["Si", 0.0052, 0.5028, 0.565], ["Si", 0.1716, 0.8404, 0.5653], ["Si", 0.0033, 0.0034, 0.5645], ["Si", 0.1696, 0.3396, 0.5655], ["Si", 0.3358, 0.6727, 0.5647], ["Si", 0.3368, 0.1721, 0.565], ["Si", 0.5039, 0.5039, 0.5654], ["Si", 0.6662, 0.8309, 0.5665], ["Si", 0.5019, 0.0018, 0.5642], ["Si", 0.67, 0.3326, 0.5657], ["Si", 0.8385, 0.6689, 0.5673], ["Si", 0.8351, 0.1698, 0.5658], ["C", 0.1691, 0.672, 0.5521], ["C", 0.3364, 0.0053, 0.5518], ["C", 0.1696, 0.172, 0.5522], ["C", 0.337, 0.5052, 0.5524], ["C", 0.5028, 0.8354, 0.5519], ["C", 0.5038, 0.3368, 0.5527], ["C", 0.6717, 0.6678, 0.5529], ["C", 0.8339, 0.0007, 0.5535], ["C", 0.6685, 0.1671, 0.5518], ["C", 0.8368, 0.5023, 0.5532], ["C", 0.0023, 0.8352, 0.5526], ["C", 0.0024, 0.3354, 0.552], ["Si", 0.1669, 0.6677, 0.5133], ["Si", 0.3337, 0.001, 0.5132], ["Si", 0.1671, 0.1678, 0.5134], ["Si", 0.334, 0.501, 0.5134], ["Si", 0.5006, 0.8335, 0.5133], ["Si", 0.5007, 0.3339, 0.5136], ["Si", 0.6678, 0.6668, 0.5138], ["Si", 0.833, 1.0, 0.5139], ["Si", 0.667, 0.1667, 0.5133], ["Si", 0.8338, 0.5006, 0.5139], ["Si", 0.9999, 0.833, 0.5136], ["Si", 0.0002, 0.3335, 0.5134], ["C", 0.1667, 0.5, 0.5004], ["C", 0.3333, 0.8333, 0.5004], ["C", 0.1667, 1.0, 0.5004], ["C", 0.3333, 0.3333, 0.5004], ["C", 0.5, 0.6667, 0.5004], ["C", 0.5, 0.1667, 0.5004], ["C", 0.6667, 0.5, 0.5004], ["C", 0.8333, 0.8333, 0.5004], ["C", 0.6667, 1.0, 0.5004], ["C", 0.8333, 0.3333, 0.5004], ["C", 0.0, 0.6667, 0.5004], ["C", 0.0, 0.1667, 0.5004], ["Si", 0.1667, 0.5, 0.4613], ["Si", 0.3333, 0.8333, 0.4613], ["Si", 0.1667, 1.0, 0.4613], ["Si", 0.3333, 0.3333, 0.4613], ["Si", 0.5, 0.6667, 0.4613], ["Si", 0.5, 0.1667, 0.4613], ["Si", 0.6667, 0.5, 0.4613], ["Si", 0.8333, 0.8333, 0.4613], ["Si", 0.6667, 1.0, 0.4613], ["Si", 0.8333, 0.3333, 0.4613], ["Si", 0.0, 0.6667, 0.4613], ["Si", 0.0, 0.1667, 0.4613], ["C", 0.1667, 0.6667, 0.4483], ["C", 0.3333, 0.0, 0.4483], ["C", 0.1667, 0.1667, 0.4483], ["C", 0.3333, 0.5, 0.4483], ["C", 0.5, 0.8333, 0.4483], ["C", 0.5, 0.3333, 0.4483], ["C", 0.6667, 0.6667, 0.4483], ["C", 0.8333, 0.0, 0.4483], ["C", 0.6667, 0.1667, 0.4483], ["C", 0.8333, 0.5, 0.4483], ["C", 0.0, 0.8333, 0.4483], ["C", 0.0, 0.3333, 0.4483], ["Si", 0.1667, 0.6667, 0.4094], ["Si", 0.3333, 0.0, 0.4094], ["Si", 0.1667, 0.1667, 0.4094], ["Si", 0.3333, 0.5, 0.4094], ["Si", 0.5, 0.8333, 0.4094], ["Si", 0.5, 0.3333, 0.4094], ["Si", 0.6667, 0.6667, 0.4094], ["Si", 0.8333, 0.0, 0.4094], ["Si", 0.6667, 0.1667, 0.4094], ["Si", 0.8333, 0.5, 0.4094], ["Si", 0.0, 0.8333, 0.4094], ["Si", 0.0, 0.3333, 0.4094], ["C", 1.0, 0.5, 0.3965], ["C", 0.1667, 0.8333, 0.3965], ["C", 0.0, 0.0, 0.3965], ["C", 0.1667, 0.3333, 0.3965], ["C", 0.3333, 0.6667, 0.3965], ["C", 0.3333, 0.1667, 0.3965], ["C", 0.5, 0.5, 0.3965], ["C", 0.6667, 0.8333, 0.3965], ["C", 0.5, 1.0, 0.3965], ["C", 0.6667, 0.3333, 0.3965], ["C", 0.8333, 0.6667, 0.3965], ["C", 0.8333, 0.1667, 0.3965], ["Si", 1.0, 0.5, 0.3575], ["Si", 0.1667, 0.8333, 0.3575], ["Si", 0.0, 0.0, 0.3575], ["Si", 0.1667, 0.3333, 0.3575], ["Si", 0.3333, 0.6667, 0.3575], ["Si", 0.3333, 0.1667, 0.3575], ["Si", 0.5, 0.5, 0.3575], ["Si", 0.6667, 0.8333, 0.3575], ["Si", 0.5, 1.0, 0.3575], ["Si", 0.6667, 0.3333, 0.3575], ["Si", 0.8333, 0.6667, 0.3575], ["Si", 0.8333, 0.1667, 0.3575], ["C", 0.1667, 0.6667, 0.3445], ["C", 0.3333, 0.0, 0.3445], ["C", 0.1667, 0.1667, 0.3445], ["C", 0.3333, 0.5, 0.3445], ["C", 0.5, 0.8333, 0.3445], ["C", 0.5, 0.3333, 0.3445], ["C", 0.6667, 0.6667, 0.3445], ["C", 0.8333, 0.0, 0.3445], ["C", 0.6667, 0.1667, 0.3445], ["C", 0.8333, 0.5, 0.3445], ["C", 0.0, 0.8333, 0.3445], ["C", 0.0, 0.3333, 0.3445], ["H", 0.1667, 0.6667, 0.3224], ["H", 0.3333, 0.0, 0.3224], ["H", 0.1667, 0.1667, 0.3224], ["H", 0.3333, 0.5, 0.3224], ["H", 0.5, 0.8333, 0.3224], ["H", 0.5, 0.3333, 0.3224], ["H", 0.6667, 0.6667, 0.3224], ["H", 0.8333, 0.0, 0.3224], ["H", 0.6667, 0.1667, 0.3224], ["H", 0.8333, 0.5, 0.3224], ["H", 0.0, 0.8333, 0.3224], ["H", 0.0, 0.3333, 0.3224], ["Si", 0.9975, 0.5015, 0.0007], ["Si", 0.1641, 0.8345, 0.9996], ["Si", 0.9992, 0.0029, 0.999], ["Si", 0.1635, 0.3394, 0.0022], ["Si", 0.3341, 0.6695, 0.999], ["Si", 0.3318, 0.1718, 0.0008], ["Si", 0.4917, 0.4991, 0.9983], ["Si", 0.6642, 0.8377, 0.9979], ["Si", 0.4967, 0.0016, 0.0007], ["Si", 0.6674, 0.3379, 0.9996], ["Si", 0.8311, 0.6662, 0.9983], ["Si", 0.8356, 0.1701, 0.9995], ["C", 0.1667, 0.6683, 0.0121], ["C", 0.3312, 0.0025, 0.0134], ["C", 0.1639, 0.1702, 0.0132], ["C", 0.3319, 0.5043, 0.0135], ["C", 0.4984, 0.8355, 0.0127], ["C", 0.5004, 0.3379, 0.0124], ["C", 0.6631, 0.6679, 0.0105], ["C", 0.8319, 0.001, 0.0122], ["C", 0.6662, 0.1687, 0.0118], ["C", 0.8322, 0.5026, 0.0135], ["C", 0.997, 0.8347, 0.0119], ["C", 0.9965, 0.3358, 0.0141], ["Si", 0.167, 0.667, 0.0515], ["Si", 0.3329, 0.0002, 0.052], ["Si", 0.1659, 0.1668, 0.052], ["Si", 0.3336, 0.5013, 0.052], ["Si", 0.4997, 0.8334, 0.0517], ["Si", 0.5005, 0.3347, 0.0516], ["Si", 0.666, 0.6668, 0.0507], ["Si", 0.833, 0.9998, 0.0514], ["Si", 0.6668, 0.1671, 0.0515], ["Si", 0.833, 0.5006, 0.0519], ["Si", 0.9991, 0.8334, 0.0513], ["Si", 0.999, 0.3336, 0.0524], ["C", 0.1667, 0.5, 0.0648], ["C", 0.3333, 0.8333, 0.0648], ["C", 0.1667, 1.0, 0.0648], ["C", 0.3333, 0.3333, 0.0648], ["C", 0.5, 0.6667, 0.0648], ["C", 0.5, 0.1667, 0.0648], ["C", 0.6667, 0.5, 0.0648], ["C", 0.8333, 0.8333, 0.0648], ["C", 0.6667, 1.0, 0.0648], ["C", 0.8333, 0.3333, 0.0648], ["C", 0.0, 0.6667, 0.0648], ["C", 0.0, 0.1667, 0.0648], ["Si", 0.1667, 0.5, 0.1039], ["Si", 0.3333, 0.8333, 0.1039], ["Si", 0.1667, 1.0, 0.1039], ["Si", 0.3333, 0.3333, 0.1039], ["Si", 0.5, 0.6667, 0.1039], ["Si", 0.5, 0.1667, 0.1039], ["Si", 0.6667, 0.5, 0.1039], ["Si", 0.8333, 0.8333, 0.1039], ["Si", 0.6667, 1.0, 0.1039], ["Si", 0.8333, 0.3333, 0.1039], ["Si", 0.0, 0.6667, 0.1039], ["Si", 0.0, 0.1667, 0.1039], ["C", 0.1667, 0.6667, 0.1169], ["C", 0.3333, 0.0, 0.1169], ["C", 0.1667, 0.1667, 0.1169], ["C", 0.3333, 0.5, 0.1169], ["C", 0.5, 0.8333, 0.1169], ["C", 0.5, 0.3333, 0.1169], ["C", 0.6667, 0.6667, 0.1169], ["C", 0.8333, 0.0, 0.1169], ["C", 0.6667, 0.1667, 0.1169], ["C", 0.8333, 0.5, 0.1169], ["C", 0.0, 0.8333, 0.1169], ["C", 0.0, 0.3333, 0.1169], ["Si", 0.1667, 0.6667, 0.1558], ["Si", 0.3333, 0.0, 0.1558], ["Si", 0.1667, 0.1667, 0.1558], ["Si", 0.3333, 0.5, 0.1558], ["Si", 0.5, 0.8333, 0.1558], ["Si", 0.5, 0.3333, 0.1558], ["Si", 0.6667, 0.6667, 0.1558], ["Si", 0.8333, 0.0, 0.1558], ["Si", 0.6667, 0.1667, 0.1558], ["Si", 0.8333, 0.5, 0.1558], ["Si", 0.0, 0.8333, 0.1558], ["Si", 0.0, 0.3333, 0.1558], ["C", 1.0, 0.5, 0.1687], ["C", 0.1667, 0.8333, 0.1687], ["C", 0.0, 0.0, 0.1687], ["C", 0.1667, 0.3333, 0.1687], ["C", 0.3333, 0.6667, 0.1687], ["C", 0.3333, 0.1667, 0.1687], ["C", 0.5, 0.5, 0.1687], ["C", 0.6667, 0.8333, 0.1687], ["C", 0.5, 1.0, 0.1687], ["C", 0.6667, 0.3333, 0.1687], ["C", 0.8333, 0.6667, 0.1687], ["C", 0.8333, 0.1667, 0.1687], ["Si", 1.0, 0.5, 0.2077], ["Si", 0.1667, 0.8333, 0.2077], ["Si", 0.0, 0.0, 0.2077], ["Si", 0.1667, 0.3333, 0.2077], ["Si", 0.3333, 0.6667, 0.2077], ["Si", 0.3333, 0.1667, 0.2077], ["Si", 0.5, 0.5, 0.2077], ["Si", 0.6667, 0.8333, 0.2077], ["Si", 0.5, 1.0, 0.2077], ["Si", 0.6667, 0.3333, 0.2077], ["Si", 0.8333, 0.6667, 0.2077], ["Si", 0.8333, 0.1667, 0.2077], ["C", 0.1667, 0.6667, 0.2207], ["C", 0.3333, 0.0, 0.2207], ["C", 0.1667, 0.1667, 0.2207], ["C", 0.3333, 0.5, 0.2207], ["C", 0.5, 0.8333, 0.2207], ["C", 0.5, 0.3333, 0.2207], ["C", 0.6667, 0.6667, 0.2207], ["C", 0.8333, 0.0, 0.2207], ["C", 0.6667, 0.1667, 0.2207], ["C", 0.8333, 0.5, 0.2207], ["C", 0.0, 0.8333, 0.2207], ["C", 0.0, 0.3333, 0.2207], ["H", 0.1667, 0.6667, 0.2428], ["H", 0.3333, 0.0, 0.2428], ["H", 0.1667, 0.1667, 0.2428], ["H", 0.3333, 0.5, 0.2428], ["H", 0.5, 0.8333, 0.2428], ["H", 0.5, 0.3333, 0.2428], ["H", 0.6667, 0.6667, 0.2428], ["H", 0.8333, 0.0, 0.2428], ["H", 0.6667, 0.1667, 0.2428], ["H", 0.8333, 0.5, 0.2428], ["H", 0.0, 0.8333, 0.2428], ["H", 0.0, 0.3333, 0.2428], ["Nb", 0.2759, 0.8927, 0.7373], ["O", 0.8523, 0.6726, 0.6013], ["O", 0.5728, 0.4348, 0.8685], ["O", 0.1886, 0.8634, 0.5991], ["O", 0.3795, 0.4131, 0.8259], ["Nb", 0.7867, 0.2846, 0.6275], ["O", 0.2344, 0.7626, 0.8047], ["O", 0.1711, 0.8418, 0.9661], ["O", 0.1949, 0.5489, 0.917], ["Nb", 0.1544, 0.0061, 0.6242], ["O", 0.6737, 0.5894, 0.8188], ["O", 0.9908, 0.3307, 0.8187], ["O", 0.3473, 0.5139, 0.6397], ["O", 0.6982, 0.4918, 0.912], ["Nb", 0.1649, 0.3351, 0.8167], ["O", 0.4855, 0.8931, 0.9108], ["O", 0.7233, 0.2137, 0.7845], ["O", 0.1052, 0.7127, 0.7502], ["O", 0.9968, 0.3619, 0.6444], ["O", 0.4568, 0.2344, 0.7978], ["O", 0.2647, 0.6235, 0.8598], ["O", 0.4969, 0.7591, 0.8125], ["O", 0.6737, 0.3184, 0.5986], ["Nb", 0.8474, 0.6547, 0.6417], ["O", 0.6197, 0.1934, 0.8841], ["O", 0.8592, 0.1794, 0.966], ["O", 0.1489, 0.1913, 0.7942], ["O", 0.0217, 0.5021, 0.5985], ["Nb", 0.3514, 0.6984, 0.7875], ["Ga", 0.5529, 0.1742, 0.7736], ["Nb", 0.1549, 0.0751, 0.8628], ["Nb", 0.3035, 0.4715, 0.9392], ["O", 0.4799, 0.991, 0.9661], ["Nb", 0.5479, 0.4064, 0.8301], ["O", 0.8939, 0.0997, 0.913], ["Nb", 0.8428, 0.4946, 0.9431], ["O", 0.4511, 0.4815, 0.9651], ["O", 0.7187, 0.3625, 0.8376], ["Ga", 0.5474, 0.6833, 0.627], ["O", 0.4975, 0.8144, 0.6438], ["Ga", 0.9513, 0.7904, 0.9027], ["O", 0.4871, 0.985, 0.5979], ["Ga", 0.255, 0.0977, 0.795], ["O", 0.1942, 0.2931, 0.9228], ["O", 0.9698, 0.6698, 0.6771], ["Ga", 0.4591, 0.7531, 0.8508], ["O", 0.1801, 0.359, 0.5991], ["Ga", 0.3169, 0.01, 0.953], ["O", 0.1973, 0.8182, 0.8782], ["Nb", 0.7501, 0.398, 0.8819], ["Nb", 0.034, 0.7184, 0.7858], ["O", 0.3937, 0.802, 0.7551], ["O", 0.4482, 0.0759, 0.7443], ["O", 0.917, 0.5233, 0.7894], ["O", 0.836, 0.3668, 0.9147], ["Ga", 0.8345, 0.3516, 0.8095], ["Nb", 0.1548, 0.4966, 0.6265], ["O", 0.9868, 0.4986, 0.9667], ["Nb", 0.1305, 0.6143, 0.8878], ["O", 0.295, 0.9524, 0.649], ["O", 0.2031, 0.9956, 0.8279], ["Ga", 0.5035, 0.848, 0.9468], ["Nb", 0.4435, 0.019, 0.8889], ["O", 0.0235, 0.72, 0.8305], ["O", 0.3314, 0.178, 0.5991], ["O", 0.8336, 0.1817, 0.5989], ["O", 0.5987, 0.7231, 0.8647], ["O", 0.8052, 0.4678, 0.6426], ["O", 0.3296, 0.1703, 0.9676], ["O", 0.3492, 0.672, 0.9642], ["O", 0.9996, 0.6606, 0.9162], ["O", 0.9568, 0.4836, 0.8704], ["O", 0.1473, 0.2397, 0.853], ["O", 0.18, 0.9424, 0.7082], ["O", 0.0245, 0.0071, 0.598], ["O", 0.2008, 0.1736, 0.6437], ["O", 0.3469, 0.1279, 0.8687], ["O", 0.2001, 0.9499, 0.7709], ["O", 0.3482, 0.0448, 0.9173], ["O", 0.5006, 0.5018, 0.5994], ["O", 0.8319, 0.6657, 0.8704], ["Nb", 0.9966, 0.1622, 0.9421], ["O", 0.8333, 0.6485, 0.9647], ["O", 0.1547, 0.3549, 0.9686], ["Nb", 0.3735, 0.8534, 0.6263], ["O", 0.2708, 0.7725, 0.7031], ["O", 0.6615, 0.1484, 0.6475], ["O", 0.0139, 0.8642, 0.6458], ["O", 0.655, 0.8502, 0.9644], ["Ga", 0.236, 0.8453, 0.8399], ["Nb", 0.3692, 0.3459, 0.6283], ["O", 0.653, 0.8126, 0.5994], ["O", 0.1955, 0.6779, 0.6439], ["O", 0.245, 0.4965, 0.7889], ["Nb", 0.1608, 0.8116, 0.6793], ["O", 0.6866, 0.3528, 0.9658], ["O", 0.0698, 0.9818, 0.8955], ["O", 0.9061, 0.7853, 0.7919], ["O", 0.463, 0.5768, 0.9139], ["O", 0.4349, 0.9177, 0.8516], ["O", 0.7769, 0.7756, 0.9136], ["Nb", 0.8672, 0.7531, 0.8334], ["O", 0.945, 0.9388, 0.8443], ["Nb", 0.6324, 0.6274, 0.8944], ["O", 0.4988, 0.3542, 0.6495], ["O", 0.3279, 0.6814, 0.5988], ["O", 0.6856, 0.6665, 0.6479], ["O", 0.0016, 0.0157, 0.9648]]}, "structure_after_r2scan": {"lattice_angstrom": [[9.228, 5.328, 0.0], [-9.228, 5.328, 0.0], [0.0, 0.0, 48.485]], "sites_fractional": [["Si", 0.0033, 0.5003, 0.5647], ["Si", 0.1707, 0.8376, 0.565], ["Si", 0.002, 0.0006, 0.5646], ["Si", 0.1677, 0.3364, 0.5652], ["Si", 0.3341, 0.6697, 0.5644], ["Si", 0.3356, 0.1693, 0.5649], ["Si", 0.5022, 0.5018, 0.5655], ["Si", 0.6653, 0.8293, 0.5664], ["Si", 0.5013, 0.9997, 0.564], ["Si", 0.6683, 0.3302, 0.5656], ["Si", 0.8363, 0.6662, 0.5667], ["Si", 0.834, 0.1674, 0.5656], ["C", 0.1676, 0.6694, 0.5521], ["C", 0.3357, 0.0033, 0.5519], ["C", 0.1683, 0.1691, 0.5525], ["C", 0.3355, 0.5025, 0.5524], ["C", 0.5016, 0.8333, 0.5519], ["C", 0.5024, 0.3349, 0.553], ["C", 0.6698, 0.6659, 0.5529], ["C", 0.8334, 0.9989, 0.5536], ["C", 0.6675, 0.1653, 0.5518], ["C", 0.8351, 0.4998, 0.5532], ["C", 0.0013, 0.833, 0.5527], ["C", 0.0011, 0.3332, 0.5519], ["Si", 0.1667, 0.6673, 0.5132], ["Si", 0.3337, 0.0007, 0.5131], ["Si", 0.1668, 0.1673, 0.5134], ["Si", 0.3338, 0.5006, 0.5134], ["Si", 0.5004, 0.8331, 0.5132], ["Si", 0.5005, 0.3336, 0.5136], ["Si", 0.6674, 0.6663, 0.5137], ["Si", 0.833, 0.9996, 0.5139], ["Si", 0.6668, 0.1663, 0.5132], ["Si", 0.8335, 0.5, 0.5138], ["Si", 0.9998, 0.8327, 0.5135], ["Si", 0.0001, 0.3331, 0.5133], ["C", 0.1667, 0.5, 0.5004], ["C", 0.3333, 0.8333, 0.5004], ["C", 0.1667, 1.0, 0.5004], ["C", 0.3333, 0.3333, 0.5004], ["C", 0.5, 0.6667, 0.5004], ["C", 0.5, 0.1667, 0.5004], ["C", 0.6667, 0.5, 0.5004], ["C", 0.8333, 0.8333, 0.5004], ["C", 0.6667, 1.0, 0.5004], ["C", 0.8333, 0.3333, 0.5004], ["C", 0.0, 0.6667, 0.5004], ["C", 0.0, 0.1667, 0.5004], ["Si", 0.1667, 0.5, 0.4613], ["Si", 0.3333, 0.8333, 0.4613], ["Si", 0.1667, 1.0, 0.4613], ["Si", 0.3333, 0.3333, 0.4613], ["Si", 0.5, 0.6667, 0.4613], ["Si", 0.5, 0.1667, 0.4613], ["Si", 0.6667, 0.5, 0.4613], ["Si", 0.8333, 0.8333, 0.4613], ["Si", 0.6667, 1.0, 0.4613], ["Si", 0.8333, 0.3333, 0.4613], ["Si", 0.0, 0.6667, 0.4613], ["Si", 0.0, 0.1667, 0.4613], ["C", 0.1667, 0.6667, 0.4483], ["C", 0.3333, 0.0, 0.4483], ["C", 0.1667, 0.1667, 0.4483], ["C", 0.3333, 0.5, 0.4483], ["C", 0.5, 0.8333, 0.4483], ["C", 0.5, 0.3333, 0.4483], ["C", 0.6667, 0.6667, 0.4483], ["C", 0.8333, 0.0, 0.4483], ["C", 0.6667, 0.1667, 0.4483], ["C", 0.8333, 0.5, 0.4483], ["C", 0.0, 0.8333, 0.4483], ["C", 0.0, 0.3333, 0.4483], ["Si", 0.1667, 0.6667, 0.4094], ["Si", 0.3333, 0.0, 0.4094], ["Si", 0.1667, 0.1667, 0.4094], ["Si", 0.3333, 0.5, 0.4094], ["Si", 0.5, 0.8333, 0.4094], ["Si", 0.5, 0.3333, 0.4094], ["Si", 0.6667, 0.6667, 0.4094], ["Si", 0.8333, 0.0, 0.4094], ["Si", 0.6667, 0.1667, 0.4094], ["Si", 0.8333, 0.5, 0.4094], ["Si", 0.0, 0.8333, 0.4094], ["Si", 0.0, 0.3333, 0.4094], ["C", 1.0, 0.5, 0.3965], ["C", 0.1667, 0.8333, 0.3965], ["C", 0.0, 0.0, 0.3965], ["C", 0.1667, 0.3333, 0.3965], ["C", 0.3333, 0.6667, 0.3965], ["C", 0.3333, 0.1667, 0.3965], ["C", 0.5, 0.5, 0.3965], ["C", 0.6667, 0.8333, 0.3965], ["C", 0.5, 1.0, 0.3965], ["C", 0.6667, 0.3333, 0.3965], ["C", 0.8333, 0.6667, 0.3965], ["C", 0.8333, 0.1667, 0.3965], ["Si", 1.0, 0.5, 0.3575], ["Si", 0.1667, 0.8333, 0.3575], ["Si", 0.0, 0.0, 0.3575], ["Si", 0.1667, 0.3333, 0.3575], ["Si", 0.3333, 0.6667, 0.3575], ["Si", 0.3333, 0.1667, 0.3575], ["Si", 0.5, 0.5, 0.3575], ["Si", 0.6667, 0.8333, 0.3575], ["Si", 0.5, 1.0, 0.3575], ["Si", 0.6667, 0.3333, 0.3575], ["Si", 0.8333, 0.6667, 0.3575], ["Si", 0.8333, 0.1667, 0.3575], ["C", 0.1667, 0.6667, 0.3445], ["C", 0.3333, 0.0, 0.3445], ["C", 0.1667, 0.1667, 0.3445], ["C", 0.3333, 0.5, 0.3445], ["C", 0.5, 0.8333, 0.3445], ["C", 0.5, 0.3333, 0.3445], ["C", 0.6667, 0.6667, 0.3445], ["C", 0.8333, 0.0, 0.3445], ["C", 0.6667, 0.1667, 0.3445], ["C", 0.8333, 0.5, 0.3445], ["C", 0.0, 0.8333, 0.3445], ["C", 0.0, 0.3333, 0.3445], ["H", 0.1667, 0.6667, 0.3224], ["H", 0.3333, 0.0, 0.3224], ["H", 0.1667, 0.1667, 0.3224], ["H", 0.3333, 0.5, 0.3224], ["H", 0.5, 0.8333, 0.3224], ["H", 0.5, 0.3333, 0.3224], ["H", 0.6667, 0.6667, 0.3224], ["H", 0.8333, 0.0, 0.3224], ["H", 0.6667, 0.1667, 0.3224], ["H", 0.8333, 0.5, 0.3224], ["H", 0.0, 0.8333, 0.3224], ["H", 0.0, 0.3333, 0.3224], ["Si", 0.9977, 0.4976, 0.0011], ["Si", 0.164, 0.8313, 0.9995], ["Si", 0.9989, 0.9995, 0.9995], ["Si", 0.1632, 0.3351, 0.0026], ["Si", 0.3332, 0.6645, 0.9993], ["Si", 0.332, 0.1673, 0.0005], ["Si", 0.4915, 0.4951, 0.9989], ["Si", 0.6643, 0.8337, 0.9984], ["Si", 0.4961, 0.997, 0.0008], ["Si", 0.6663, 0.3328, 0.0005], ["Si", 0.831, 0.6616, 0.9983], ["Si", 0.835, 0.1661, 0.9999], ["C", 0.1664, 0.6653, 0.0121], ["C", 0.3311, 0.999, 0.0134], ["C", 0.1648, 0.1668, 0.0131], ["C", 0.3316, 0.5004, 0.0138], ["C", 0.498, 0.8316, 0.0128], ["C", 0.4996, 0.3338, 0.0126], ["C", 0.6635, 0.6643, 0.0104], ["C", 0.8317, 0.9978, 0.0125], ["C", 0.6654, 0.1643, 0.012], ["C", 0.8319, 0.4989, 0.0136], ["C", 0.9966, 0.8309, 0.0117], ["C", 0.9963, 0.3323, 0.0142], ["Si", 0.167, 0.6665, 0.0516], ["Si", 0.3328, 0.9997, 0.052], ["Si", 0.1661, 0.1663, 0.052], ["Si", 0.3334, 0.5006, 0.0522], ["Si", 0.4995, 0.8327, 0.0517], ["Si", 0.5002, 0.3338, 0.0517], ["Si", 0.6662, 0.6661, 0.0508], ["Si", 0.8329, 0.9993, 0.0515], ["Si", 0.6666, 0.1661, 0.0516], ["Si", 0.833, 0.5, 0.0521], ["Si", 0.9989, 0.8326, 0.0513], ["Si", 0.9989, 0.333, 0.0525], ["C", 0.1667, 0.5, 0.0648], ["C", 0.3333, 0.8333, 0.0648], ["C", 0.1667, 1.0, 0.0648], ["C", 0.3333, 0.3333, 0.0648], ["C", 0.5, 0.6667, 0.0648], ["C", 0.5, 0.1667, 0.0648], ["C", 0.6667, 0.5, 0.0648], ["C", 0.8333, 0.8333, 0.0648], ["C", 0.6667, 1.0, 0.0648], ["C", 0.8333, 0.3333, 0.0648], ["C", 0.0, 0.6667, 0.0648], ["C", 0.0, 0.1667, 0.0648], ["Si", 0.1667, 0.5, 0.1039], ["Si", 0.3333, 0.8333, 0.1039], ["Si", 0.1667, 1.0, 0.1039], ["Si", 0.3333, 0.3333, 0.1039], ["Si", 0.5, 0.6667, 0.1039], ["Si", 0.5, 0.1667, 0.1039], ["Si", 0.6667, 0.5, 0.1039], ["Si", 0.8333, 0.8333, 0.1039], ["Si", 0.6667, 1.0, 0.1039], ["Si", 0.8333, 0.3333, 0.1039], ["Si", 0.0, 0.6667, 0.1039], ["Si", 0.0, 0.1667, 0.1039], ["C", 0.1667, 0.6667, 0.1169], ["C", 0.3333, 0.0, 0.1169], ["C", 0.1667, 0.1667, 0.1169], ["C", 0.3333, 0.5, 0.1169], ["C", 0.5, 0.8333, 0.1169], ["C", 0.5, 0.3333, 0.1169], ["C", 0.6667, 0.6667, 0.1169], ["C", 0.8333, 0.0, 0.1169], ["C", 0.6667, 0.1667, 0.1169], ["C", 0.8333, 0.5, 0.1169], ["C", 0.0, 0.8333, 0.1169], ["C", 0.0, 0.3333, 0.1169], ["Si", 0.1667, 0.6667, 0.1558], ["Si", 0.3333, 0.0, 0.1558], ["Si", 0.1667, 0.1667, 0.1558], ["Si", 0.3333, 0.5, 0.1558], ["Si", 0.5, 0.8333, 0.1558], ["Si", 0.5, 0.3333, 0.1558], ["Si", 0.6667, 0.6667, 0.1558], ["Si", 0.8333, 0.0, 0.1558], ["Si", 0.6667, 0.1667, 0.1558], ["Si", 0.8333, 0.5, 0.1558], ["Si", 0.0, 0.8333, 0.1558], ["Si", 0.0, 0.3333, 0.1558], ["C", 1.0, 0.5, 0.1687], ["C", 0.1667, 0.8333, 0.1687], ["C", 0.0, 0.0, 0.1687], ["C", 0.1667, 0.3333, 0.1687], ["C", 0.3333, 0.6667, 0.1687], ["C", 0.3333, 0.1667, 0.1687], ["C", 0.5, 0.5, 0.1687], ["C", 0.6667, 0.8333, 0.1687], ["C", 0.5, 1.0, 0.1687], ["C", 0.6667, 0.3333, 0.1687], ["C", 0.8333, 0.6667, 0.1687], ["C", 0.8333, 0.1667, 0.1687], ["Si", 1.0, 0.5, 0.2077], ["Si", 0.1667, 0.8333, 0.2077], ["Si", 0.0, 0.0, 0.2077], ["Si", 0.1667, 0.3333, 0.2077], ["Si", 0.3333, 0.6667, 0.2077], ["Si", 0.3333, 0.1667, 0.2077], ["Si", 0.5, 0.5, 0.2077], ["Si", 0.6667, 0.8333, 0.2077], ["Si", 0.5, 1.0, 0.2077], ["Si", 0.6667, 0.3333, 0.2077], ["Si", 0.8333, 0.6667, 0.2077], ["Si", 0.8333, 0.1667, 0.2077], ["C", 0.1667, 0.6667, 0.2207], ["C", 0.3333, 0.0, 0.2207], ["C", 0.1667, 0.1667, 0.2207], ["C", 0.3333, 0.5, 0.2207], ["C", 0.5, 0.8333, 0.2207], ["C", 0.5, 0.3333, 0.2207], ["C", 0.6667, 0.6667, 0.2207], ["C", 0.8333, 0.0, 0.2207], ["C", 0.6667, 0.1667, 0.2207], ["C", 0.8333, 0.5, 0.2207], ["C", 0.0, 0.8333, 0.2207], ["C", 0.0, 0.3333, 0.2207], ["H", 0.1667, 0.6667, 0.2428], ["H", 0.3333, 0.0, 0.2428], ["H", 0.1667, 0.1667, 0.2428], ["H", 0.3333, 0.5, 0.2428], ["H", 0.5, 0.8333, 0.2428], ["H", 0.5, 0.3333, 0.2428], ["H", 0.6667, 0.6667, 0.2428], ["H", 0.8333, 0.0, 0.2428], ["H", 0.6667, 0.1667, 0.2428], ["H", 0.8333, 0.5, 0.2428], ["H", 0.0, 0.8333, 0.2428], ["H", 0.0, 0.3333, 0.2428], ["Nb", 0.2724, 0.8447, 0.7346], ["O", 0.8468, 0.6676, 0.6009], ["O", 0.5765, 0.3932, 0.8681], ["O", 0.1884, 0.858, 0.5991], ["O", 0.377, 0.3533, 0.8249], ["Nb", 0.7837, 0.2799, 0.6268], ["O", 0.2317, 0.7074, 0.8025], ["O", 0.1709, 0.8378, 0.966], ["O", 0.2057, 0.544, 0.9165], ["Nb", 0.1537, 0.999, 0.6238], ["O", 0.6703, 0.534, 0.8181], ["O", 0.9923, 0.2775, 0.8172], ["O", 0.3372, 0.503, 0.6399], ["O", 0.6979, 0.4594, 0.9119], ["Nb", 0.1655, 0.2804, 0.8139], ["O", 0.48, 0.8661, 0.9109], ["O", 0.723, 0.1605, 0.7845], ["O", 0.0997, 0.6614, 0.7474], ["O", 0.9941, 0.3546, 0.6444], ["O", 0.4581, 0.179, 0.7968], ["O", 0.2556, 0.6085, 0.8574], ["O", 0.4951, 0.7207, 0.811], ["O", 0.6691, 0.3136, 0.5988], ["Nb", 0.8412, 0.6482, 0.6406], ["O", 0.6242, 0.1582, 0.885], ["O", 0.855, 0.172, 0.9663], ["O", 0.1481, 0.1332, 0.7923], ["O", 0.0181, 0.4976, 0.5984], ["Nb", 0.3519, 0.6477, 0.7852], ["Ga", 0.5538, 0.118, 0.7726], ["Nb", 0.1561, 0.0271, 0.86], ["Nb", 0.302, 0.4567, 0.94], ["O", 0.4786, 0.9824, 0.9661], ["Nb", 0.5478, 0.3507, 0.8298], ["O", 0.8816, 0.0659, 0.9143], ["Nb", 0.8369, 0.4781, 0.9441], ["O", 0.4507, 0.4738, 0.9657], ["O", 0.7197, 0.3134, 0.8371], ["Ga", 0.5447, 0.6765, 0.6256], ["O", 0.4918, 0.8037, 0.6433], ["Ga", 0.9396, 0.7608, 0.9003], ["O", 0.4875, 0.9827, 0.5979], ["Ga", 0.2575, 0.0433, 0.7936], ["O", 0.1825, 0.2791, 0.9234], ["O", 0.9635, 0.6565, 0.6775], ["Ga", 0.4563, 0.7204, 0.8489], ["O", 0.1745, 0.3516, 0.5991], ["Ga", 0.3179, 0.0032, 0.9524], ["O", 0.1994, 0.7999, 0.8775], ["Nb", 0.7527, 0.3596, 0.8832], ["Nb", 0.0354, 0.6645, 0.7833], ["O", 0.3876, 0.7447, 0.7528], ["O", 0.4478, 0.0212, 0.7435], ["O", 0.9242, 0.4705, 0.7888], ["O", 0.8404, 0.3434, 0.9169], ["Ga", 0.8352, 0.299, 0.8093], ["Nb", 0.1493, 0.4874, 0.6257], ["O", 0.9863, 0.4906, 0.967], ["Nb", 0.1252, 0.5947, 0.8885], ["O", 0.2955, 0.9445, 0.6488], ["O", 0.2093, 0.9446, 0.8268], ["Ga", 0.502, 0.8371, 0.9476], ["Nb", 0.4385, 0.9868, 0.8879], ["O", 0.0231, 0.6693, 0.8297], ["O", 0.3292, 0.1718, 0.5994], ["O", 0.8305, 0.1765, 0.5989], ["O", 0.583, 0.6754, 0.8632], ["O", 0.8027, 0.4632, 0.6424], ["O", 0.3331, 0.1638, 0.9671], ["O", 0.3484, 0.6616, 0.9645], ["O", 0.9986, 0.6395, 0.9147], ["O", 0.9563, 0.4488, 0.8713], ["O", 0.1431, 0.1871, 0.8505], ["O", 0.1822, 0.9107, 0.7086], ["O", 0.0226, 0.0008, 0.5985], ["O", 0.1997, 0.164, 0.6442], ["O", 0.354, 0.099, 0.8664], ["O", 0.1988, 0.8936, 0.7701], ["O", 0.3511, 0.0244, 0.9164], ["O", 0.4974, 0.5003, 0.5998], ["O", 0.8287, 0.6284, 0.8692], ["Nb", 0.9877, 0.1491, 0.9422], ["O", 0.833, 0.6365, 0.9646], ["O", 0.1551, 0.3491, 0.9691], ["Nb", 0.3729, 0.8486, 0.6253], ["O", 0.2644, 0.7372, 0.7003], ["O", 0.6597, 0.1459, 0.6474], ["O", 0.0168, 0.8511, 0.646], ["O", 0.6551, 0.843, 0.9649], ["Ga", 0.2355, 0.7882, 0.8388], ["Nb", 0.3642, 0.3389, 0.6284], ["O", 0.6529, 0.8117, 0.5994], ["O", 0.1905, 0.6713, 0.6437], ["O", 0.251, 0.4449, 0.7877], ["Nb", 0.1548, 0.7866, 0.6769], ["O", 0.6831, 0.3414, 0.9664], ["O", 0.0648, 0.9497, 0.8933], ["O", 0.9027, 0.7257, 0.7897], ["O", 0.4548, 0.5254, 0.9124], ["O", 0.4389, 0.8866, 0.8506], ["O", 0.7633, 0.7362, 0.9115], ["Nb", 0.8677, 0.7017, 0.8308], ["O", 0.9482, 0.8881, 0.8414], ["Nb", 0.6224, 0.583, 0.8923], ["O", 0.4956, 0.3522, 0.6498], ["O", 0.3254, 0.6754, 0.5987], ["O", 0.6801, 0.6599, 0.6476], ["O", 0.0008, 0.0104, 0.9654]]}, "definitions": "The barrier for holes is the channel's valence edge less the insulator's, and that for electrons is the insulator's conduction edge less the channel's. By our own rule, the glass's valence edge passes over one filled level for every 20 anions, which in oxides usually puts it 0.2 to 0.7 eV under the highest, and with nitrogen can put it further. Its conduction edge passes over up to as many empty levels that are spread over fewer than ten atoms.", "run_times": ["r²SCAN and HSE06 on the channel's crystal (8 atoms): 8 s on 16 vCPUs (Intel Xeon).", "melt, quench and vibrations of the glass with PET-MAD, 6 runs (96 atoms): 2,056 to 3,158 s each on 4 vCPUs (AMD EPYC).", "r²SCAN relaxation of the glass in the DFT code, 6 runs (96 atoms): 209 to 588 s each on 16 vCPUs (AMD EPYC, Intel Xeon).", "levels of the glass in the DFT code, once with HSE06 and twice with dielectric-dependent PBE0, 6 runs (96 atoms): 271 to 577 s each on 16 vCPUs (AMD EPYC, Intel Xeon).", "melt and quench of the insulator on the channel with PET-MAD, 10 runs (276 atoms): 643 to 1,804 s each on 16 vCPUs (AMD EPYC, Intel Xeon).", "r²SCAN relaxation of the stack in the DFT code, 10 runs (372 atoms): 258 to 443 s each on 16 vCPUs (AMD EPYC, Intel Xeon)."]}